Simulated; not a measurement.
{"formula": "YMg5Pt6", "space_group": "P2/m", "property": "relaxed structure and formation energy", "method": {"name": "r²SCAN", "program": "our DFT code", "known_error": "On alloys and other crystals with few anions or none in our tests, it missed measured formation enthalpies by 0.05 eV per atom and volumes by 1.5% on average. Its competing phases and elements may have used any of our builds. Put on one zero, their energies agreed within 0.13 meV per atom in nine of ten, but about one magnetic run in fifty ended in another state."}, "notes": ["DFT took every step of the relaxation. No distortion of lower symmetry was looked for, except any that an order of spins or orbitals brings, so the crystal may be unstable against one.", "The values with spin–orbit coupling rest on a further run, with no atom moved. All the others leave it out. In our tests on six compounds, our DFT code and VASP differed by 0.01 eV per atom on average in the coupling's effect on the formation energy.", "The hull is built from a list of measured and predicted phases of these elements, in the same method. Most of those were relaxed by a learned potential and then loosely by DFT, which in a few left the potential's cell as it was.", "In our tests the cohesive energies of 22 transition metals missed by 0.4 eV per atom on average, and a compound carries its elements' errors in proportion.", "The states at the Fermi level are averaged over about 0.1 eV.", "A label such as Mg1 counts that element's sites, in the structure's order.", "The formation energy is relative to hcp Y (ferromagnetic in r²SCAN, unlike the real metal; the moments lower that metal by about 40 meV per Y atom), hcp Mg and fcc Pt.", "Our list of phases has no other structure of this formula, so none was compared."], "structure": {"cell": {"a": 4.699, "b": 6.077, "c": 7.024, "beta": 99.59}, "sites": [["Y", "1a", 0, 0, 0], ["Mg", "1b", 0, 0.5, 0], ["Mg", "2m", 0.3465, 0, 0.6621], ["Mg", "2n", 0.3401, 0.5, 0.6702], ["Pt", "2j", 0.5, 0.2627, 0], ["Pt", "4o", 0.1637, 0.2584, 0.3417]], "relaxed_in": "r²SCAN", "before_relaxation": {"source": "a calculated one from the Alexandria database", "space_group": "P2/m", "cell": {"a": 4.536, "b": 6.626, "c": 6.969, "beta": 103.74}, "sites": [["Y", "1a", 0, 0, 0], ["Mg", "1b", 0, 0.5, 0], ["Mg", "2m", 0.3353, 0, 0.6584], ["Mg", "2n", 0.3353, 0.5, 0.6695], ["Pt", "2j", 0.5, 0.2645, 0], ["Pt", "4o", 0.1695, 0.2594, 0.341]]}}, "values": {"formation_energy_eV_per_atom": -0.938, "energy_above_hull_meV_per_atom": 47, "cohesive_energy_eV_per_atom": 4.83, "band_gap_eV": 0.0, "states_at_fermi_level_per_eV_per_atom": 0.24, "unenhanced_sommerfeld_coefficient_mJ_per_K2_per_mol_of_atoms": 0.57, "density_g_per_cm3": 11.59, "volume_Å3_per_atom": 16.48, "magnetic_order": "none", "formation_energy_with_spin_orbit_eV_per_atom": -0.899, "band_gap_with_spin_orbit_eV": 0.0, "states_at_fermi_level_with_spin_orbit_per_eV_per_atom": 0.25, "dimensions_of_bonding": 3, "is_polar": false, "nearest_neighbours_Å": {"Mg–Pt": 2.73, "Y–Pt": 2.84}, "neighbours": {"Y": "8 Pt (4 at 2.84 and 4 at 2.86 Å) and 4 Mg (2 at 3.04 and 2 at 3.09 Å)", "Mg1": "8 Pt (4 at 2.76 and 4 at 2.81 Å), 2 Mg at 3.03 Å and 2 Y at 3.04 Å [cuboctahedron]", "Mg2": "8 Pt at 2.76 to 2.86 Å, 3 Mg (1 at 2.89 and 2 at 3.04 Å) and 1 Y at 3.09 Å", "Mg3": "8 Pt at 2.73 to 2.78 Å and 4 Mg (2 at 3.03 and 2 at 3.04 Å) [cuboctahedron]", "Pt1": "6 Mg (2 at 2.73, 2 at 2.76 and 2 at 2.85 Å), 2 Y at 2.84 Å and 4 Pt (1 at 2.88, 2 at 3.09 and 1 at 3.19 Å)", "Pt2": "7 Mg at 2.74 to 2.86 Å, 1 Y at 2.86 Å and 4 Pt at 2.91 to 3.14 Å"}, "lowest_mixture_of_other_formulas": [{"formula": "MgPt", "space_group": "P4/mmm", "share_of_atoms": 0.833, "formation_energy_eV_per_atom": -0.912, "structure_is_by_analogy": true}, {"formula": "YPt", "space_group": "Pnma", "share_of_atoms": 0.167, "formation_energy_eV_per_atom": -1.351, "structure_is_from": "the Materials Project"}], "energy_above_that_mixture_meV_per_atom": 47, "lower_form_from_a_second_start": {"space_group": "Cmmm", "cell": {"a": 4.278, "b": 12.843, "c": 7.18}, "sites": [["Y", "2a", 0, 0, 0], ["Mg", "2d", 0, 0, 0.5], ["Mg", "4i", 0, 0.3258, 0], ["Mg", "4j", 0, 0.3345, 0.5], ["Pt", "4l", 0, 0.5, 0.2622], ["Pt", "8n", 0, 0.17, 0.2595]]}}, "notes_on_the_results": {"notes": ["Started from a learned potential's guess instead, DFT relaxes the crystal into another form, with space group Cmmm and 16.44 Å³ per atom, which is 4 meV per atom lower.", "Neighbours in that form: Y has 8 Pt (4 at 2.85 and 4 at 2.87 Å) and 4 Mg at 3.10 Å [cuboctahedron]. Mg1 has 8 Pt (4 at 2.74 and 4 at 2.78 Å) and 4 Mg at 3.02 Å [cuboctahedron]. Mg2 has 8 Pt (2 at 2.73, 4 at 2.84 and 2 at 2.92 Å), 2 Mg at 2.89 Å and 2 Y at 3.10 Å [cuboctahedron]. Mg3 has 8 Pt (4 at 2.73 and 4 at 2.75 Å) and 4 Mg (2 at 3.02 and 2 at 3.05 Å) [cuboctahedron]. Pt1 has 6 Mg (2 at 2.73, 2 at 2.74 and 2 at 2.92 Å), 2 Y at 2.85 Å and 4 Pt at 3.06 Å. Pt2 has 7 Mg at 2.73 to 2.84 Å, 1 Y at 2.87 Å and 4 Pt (2 at 2.97 and 2 at 3.06 Å).", "The other values and the later notes are of the crystal, and not of that form.", "No lower state came from starting with parallel spins."]}, "run_times": {"relaxation_and_ground_state": ["The learned potential PET-MAD, first guess at the structure, which DFT may not use (12 atoms): 13 s on 4 vCPUs (AMD EPYC).", "Our DFT code, r²SCAN single point, 4 runs (12 atoms): from 14 s (180 k-points, light settings) to 18 s (48 k-points, spin-polarised) on 4 vCPUs (AMD EPYC), summing to 64 s.", "Our DFT code, r²SCAN single point, 5 runs (12 atoms): from 9 s (162 k-points, spin-polarised, light settings) to 13 s (432 k-points) on 16 vCPUs (AMD EPYC), summing to 56 s.", "Our DFT code, r²SCAN relaxation, 7 runs (12 atoms): from 9 s (72 k-points, 5 steps) to 28 s (192 k-points, 9 steps) on 16 vCPUs (AMD EPYC), summing to 2.2 min.", "Our DFT code, r²SCAN single point with band energies (12 atoms, 250 k-points, bands at 348 k-points): 17 s on 16 vCPUs (AMD EPYC).", "Our DFT code, r²SCAN single point with density of states (12 atoms, 96 k-points, 768-point k-mesh for the density of states): 10 s on 16 vCPUs (AMD EPYC).", "Our DFT code, r²SCAN+SOC single point with density of states (12 atoms, 96 k-points, 768-point k-mesh for the density of states): 52 s on 16 vCPUs (AMD EPYC).", "Together these used 77 vCPU-minutes."]}}